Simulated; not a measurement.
{"formula": "CuP2", "space_group": "P2_1/c", "property": "Bader charges", "method": {"name": "r²SCAN, with Bader's analysis of the density", "program": "our DFT code", "known_error": "In our tests on over 100 crystals, our DFT code's and VASP's mean charges of an element differed by 0.01 e in the median, and by about 0.3 e at most, in perchlorates, where our DFT code's match a calculation with all the electrons."}, "notes": ["Sites are numbered by element in the order of the structure's list, and are given only where an element's atoms differ by 0.05 e or more.", "A Bader charge is not an oxidation state: in a salt it's usually smaller, and in an alloy it also counts how the atoms share the space.", "Our own script averages the atoms' charges, and gives any maximum of the density on a bond between two like atoms of a non-metal or metalloid to those atoms."], "values": {"mean_charges_e": {"Cu": 0.3, "P": -0.15}, "charges_of_unlike_sites_e": {"P1": -0.25, "P2": -0.05}, "mean_basin_volumes_Å3": {"Cu": 13.4, "P": 17.3}}, "structure": {"cell": {"a": 5.769, "b": 4.792, "c": 7.507, "beta": 112.52}, "sites": [["Cu", "4e", 0.1459, 0.0399, 0.42], ["P", "4e", 0.2448, 0.7202, 0.6996], ["P", "4e", 0.4072, 0.1164, 0.0807]], "relaxed_in": "r²SCAN", "starting_structure": "a measured one from the Crystallography Open Database"}, "ground_state": {"method": "r²SCAN", "program": "our DFT code", "energy_above_hull_meV_per_atom": 0, "magnetic_order": "none"}, "notes_on_the_results": {"notes": ["The remaining notes are on the crystal's structure and ground state.", "At its size, the gap in r²SCAN is typically 20 to 40% too narrow, by our tests, and can be under half the real one."]}, "run_times": {"this_property": ["Our DFT code, r²SCAN single point with Bader charges (12 atoms, 200 k-points): 14 s on 4 vCPUs (AMD EPYC)."]}}